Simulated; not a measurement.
{"formula": "HgAsP", "space_group": "R3m", "property": "band gap under pressure", "method": {"name": "r²SCAN+rVV10, from cells of slightly less and more volume with the shape and atoms relaxed, at 0 K", "program": "dft", "known_error": "In our tests of r²SCAN on nine mostly stiff crystals without moments, the gap's dE/d ln V was on average 1.0 eV from the measured one and its dE/dP 7 meV per GPa, though a soft crystal's error per GPa can be many times that."}, "notes": ["Its molecules, chains or layers are only weakly bound to one another, so the modulus, and any slope per GPa, is rough.", "The slopes leave out spin–orbit coupling, which can change them.", "The remaining notes are on the crystal's structure and ground state.", "Without spin–orbit coupling, a narrow gap in r²SCAN+rVV10 of a compound of Sb, Te, Hg or Tl can be too wide as well as too narrow."], "values": {"gap_slope_with_pressure_meV_per_GPa": null, "gap_slope_with_log_volume_eV": null, "least_direct_gap_slope_with_log_volume_eV": 1.8, "hydrostatic_bulk_modulus_GPa": 24.3}, "structure": {"cell": {"a": 3.414, "c": 22.035}, "sites": [["Hg", "3a", 0, 0, 0], ["As", "3a", 0, 0, 0.4755], ["P", "3a", 0, 0, 0.2016]], "relaxed_in": "r²SCAN+rVV10", "starting_structure": "a calculated one from the Alexandria database"}, "ground_state": {"method": "r²SCAN+rVV10", "program": "dft", "energy_above_hull_meV_per_atom": 62, "band_gap_eV": 0.56, "band_gap_with_spin_orbit_eV": 0.49, "magnetic_order": "none"}, "notes_on_the_results": {"notes": ["With 2% less and more volume (steps of 0.02 in ln V), and the shape and atoms relaxed, the pressure changes by +0.52 and −0.45 GPa, which is a bulk modulus of 24.3 GPa. Each 1% of volume changes a by 0.13% and c by 0.74%.", "The r²SCAN+rVV10 gap changes by −159 meV when squeezed and by +132 meV when stretched. Those make no single slope, as the bottom of the conduction bands moves to another k-point when squeezed. The squeezed side alone gives a dE/d ln V of 7.95 eV and the stretched side 6.58, and neither counts as a result.", "The least direct gap changes by −37 meV when squeezed and by +35 meV when stretched, so its dE/d ln V is 1.80 eV and its dE/dP is −74.0 meV per GPa."]}, "run_times": {"this_property": ["r²SCAN+rVV10 relaxation in a fixed cell, 5 runs (3 atoms, 578 k-points): from 8 s (1 step) to 13 s (3 steps) on 4 vCPUs (AMD EPYC), summing to 52 s.", "r²SCAN+rVV10 single point with band energies, 3 runs (3 atoms, 432 k-points, bands at 58 k-points): 8 to 9 s each on 4 vCPUs (AMD EPYC), summing to 26 s.", "Together these used 5.2 vCPU-minutes."]}}